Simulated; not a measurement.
{"title": "HCl adding across the Si–N back bond (to *NH) of (*N)₂(*NH)Si(OCH₃), on β-Si₃N₄(0001) with 6.0 NH₂ and 6.0 NH per nm²", "sort": "addition across a back bond", "process": "chemical etching, by neutral molecules or atoms in a vacuum, with no ions, light or solvent", "equation": "(*N)₂(*NH)Si(OCH₃) + HCl(g) → (*N)₂SiCl(OCH₃)···*NH₂", "notation": "A star marks an atom that is bound to the rest of the solid, a dot a dangling bond, and (g) one molecule or atom in the gas.", "surface": "β-Si₃N₄(0001) with 6.0 NH₂ and 6.0 NH per nm². On the reacting Si atom, OCH₃ took the place of NH₂.", "molecules": ["HCl, hydrogen chloride"], "series": [{"series": "A molecule breaks one of a surface atom's bonds (the proton's relay: none; the surface: β-Si₃N₄(0001) with 6.0 NH₂ and 6.0 NH per nm²; the site: 1; the bond: to *NH (a back bond); the atom's end groups: (OCH₃); the atom's bonds to the solid: 3)", "what_changes": "the etchant", "here": "HCl"}, {"series": "A molecule breaks one of a surface atom's bonds (the etchant: HCl; the proton's relay: none; the surface: β-Si₃N₄(0001) with 6.0 NH₂ and 6.0 NH per nm²; the site: 1; the bond: to *NH (a back bond); the atom's bonds to the solid: 3)", "what_changes": "the atom's end groups", "here": "(OCH₃)"}, {"series": "A molecule breaks one of a surface atom's bonds (the etchant: HCl; the proton's relay: none; the atom's end groups: (OCH₃); the atom's bonds to the solid: 3; the kind of bond: one to the solid)", "what_changes": "the surface and its site", "here": "β-Si₃N₄(0001) with 6.0 NH₂ and 6.0 NH per nm²; site 1; (*N)₂(*NH)Si(OCH₃); bond to *NH (a back bond)"}], "method": {"slab": "The slab was cut from the bulk crystal, with five atomic planes. Its lowest layers are held at the bulk's places, and their cut bonds are capped with H. Its top was annealed with the learned potential PET-MAD-S 1.6, and r²SCAN+rVV10 then chose among several forms. For this record DFT relaxed all but the 60 held atoms of the slab's 161 (Si₄₅CH₄₆N₆₈O), in a periodic cell of 13.16 by 13.16 Å at 120° (1.50 nm²) that is 25 Å high. The cell's sides and the held atoms' places were set beforehand, with our DFT code, another plane-wave PAW code.", "dft": "Plane-wave PAW DFT in VASP 6.6.1, with a cutoff of 500 eV, the Γ point alone, Gaussian smearing of 0.01 eV and a dipole correction. Each gas is one molecule in a box, at the same cutoff. The PAW datasets are VASP's C_GW_new, Cl_h, H_GW, N_GW_new, O_GW_new and Si, whose projectors are applied in real space on slabs. Structures were converged on r²SCAN+rVV10's own forces, to 0.03 eV/Å unless a doubt says otherwise, by our optimiser, in which a learned potential only chooses the next point. Each energy is then a single point from a fresh start, with its total moment held at a whole number. Where a closed shell on a slab had orbitals that polarise easily, or a narrow gap, a start with opposed moments was tried too, and a triplet if that won, if the gap was narrow or, in r²SCAN+rVV10, if one atom had filled and empty levels close together. A molecule with a small gap was tried at other total moments. Other methods began from r²SCAN+rVV10's moments, and on a slab kept an open shell's total. The lowest state is given, and that search can miss a lower one. The values in HSE06-D3(BJ), rev-vdW-DF2 and RPBE are such single points on r²SCAN+rVV10's structures, and not those methods' own minima or saddles. RPBE has no dispersion term, so can put a state that dispersion binds, as it does a large adsorbed molecule, far too high. Short launches in RPBE start each run, seed its spins, and print the charges of r²SCAN+rVV10's orbitals, which they then hold still. Their energies and forces, of which VASP can warn, aren't used. HSE06's exact exchange is on VASP's coarser grid (PRECFOCK = Fast), which by an estimate puts about 1% of such cases off by 0.02 to 0.05 eV, or over 10% of a small value.", "search": "Paths were searched with the potential PET-MAD (PET-MAD-S 1.6, learned from r²SCAN without spin), with D3(BJ) added. From 1 choice of reacting atoms it relaxed 173 poses with the bonds half made, tried to climb from 9 of them to saddles, and drove the bonds from 42 other starts, and found 15 paths, repeats included. 3 of the lowest paths were then tried in DFT. The record gives one that runs downhill from the gas if there is one, and otherwise the lowest, preferring those without side reactions. Each saddle has a negative curvature in DFT, and was followed down on both sides. A lower path, or another reaction altogether, may exist. Any barrier between the gas and the path's start wasn't searched for in DFT. Beside those counts, a second search from 21 new starts, with another learned potential, offered DFT no further path. The lowest product was also sought by a second search, from new starts. Adsorbed forms were then sought again, by 114 relaxations on PET-MAD, this time also keeping those in which a proton passes to a base. Some began on the nearby NH₂ groups, which was only tried for hydrogen halides. DFT relaxed 3 of the new forms, which gave the adsorbed complex.", "clusters": "A value “on a cluster” is the slab's in HSE06-D3(BJ), plus the named method's less HSE06-D3(BJ)'s on CH17ClN4OSi3, which is cut from each structure around the reacting atoms, with H on its 10 cut bonds. A gas is its own cluster. Those runs are PySCF's, all-electron and scalar-relativistic (X2C), with density fitting and no counterpoise correction. The functionals are in x2c-TZVPPall with added diffuse functions, and the VV10 and rVV10 terms are evaluated on densities that were converged without them. CCSD(T) is on restricted Hartree–Fock orbitals in x2c-TZVPPall, with a frozen core, and without the empty natural orbitals that MP2 and HSE06 hardly fill. MP2 adds those orbitals and the step to x2c-QZVPPall with diffuse functions, without extrapolating. Whatever the cluster leaves out, such as most of a molecule's binding by dispersion, stays the hybrid's. In six steps of deposition, ωB97M-V's values on a cluster lay a mean 0.07 eV (6%) from its values on the whole slab in our DFT code, mostly binding more, and 0.19 eV (25%) for one adsorption.", "zero_point_terms": "They are harmonic, from the vibrations of 9 atoms at and around the reacting bonds, with all the others held. DFT's are from central differences of 0.03 Å, which soften the turning of an X–H, so that a free H₂'s or HF's reads up to about 200i cm⁻¹. "}, "known_errors": ["Where 17 saddles from the same search were set against experiments, mostly for small molecules on silicon and metals, r²SCAN+rVV10's energy from the gas was off by 0.38 eV on average (70% of their mean size), and too low in 16. Against seven measured activation energies of eliminations from silanes, halodisilanes and germanes in the gas, r²SCAN+rVV10 with zero-point terms was off by 0.18 eV on average (8%), and missed our mark on the changes between like reactions (0.28 eV off, or about 100% of their mean size). On those molecules ωB97M-V (7%) and CCSD(T) (5%) met our marks. The highest step of one atom's removal didn't predict the measured activation energies of eight whole etches of Si and SiO₂, and missed our mark. Three of those, all by halogens or their atoms, had a stage for which no path to a stable product was found, and the other five were off by 0.8 eV on average (about 80%). These checks, and any counts of repeated searches, are from calculations in our DFT code, another code. The quickest 26 of 28 steps that were searched afresh in both codes had the same sort of outcome, though in one a search found only a part of the path. Their r²SCAN+rVV10 barriers and other energies differed by a mean 0.018 eV (under 2%), and by at most 0.05 eV but for two reaction energies (0.13 and 0.28 eV), whose searches probably found different products. The other 2 weren't compared.", "In a random 44 steps with a whole barrier, a harder search from another seed moved that by a mean 0.04 eV (3%), and lowered no highest saddle by over 0.05 eV, but in two it found only a barrier 0.3 or 0.5 eV (5 or 48%) higher. Of eight with a partial or stray path, it lowered one by 1.05 eV (75% of those barriers' mean). Of 11 with no barrier, it gave a saddle in one. ", "Energies are electronic ones, extrapolated to no smearing, with no zero-point, thermal or entropy terms and no spin–orbit coupling. They hold for this slab and coverage, and the slab's size wasn't varied for this case.", "A lower adsorbed form may still lie nearby. "], "doubts": ["The crystal's own narrow channels run straight through the slab, to its held back.", "Some of these results are doubtful; see the notes after them."], "reacting_bonds": {"mechanism_searched": "The reacting Si atom gains Cl, and its N gains H. The learned potential found no product in which those two stay apart, so they may keep a dative bond (···).", "site_and_mechanism": "directly", "bonds_to_form": ["Si85–Cl162", "N99–H163"], "bonds_to_break": ["Cl162–H163"], "bonds_free_to_break_or_stay": ["Si85–N99"]}, "outcome": "No stable product was found. The atoms had to be dragged into the product's bonding, and fell out of it when they were let go. Any saddle among the states only leads to an intermediate on the way.", "values": [{"quantity": "barrier", "definition": "The step has no stable product, and so no barrier.", "eV": null}, {"quantity": "adsorption energy", "definition": "The energy of the adsorbed complex less that of the reactants apart. It's negative where the gas binds, and includes a proton's move to a base. Only places near the reacting sites were searched.", "eV": {"r²SCAN+rVV10": -1.09, "CCSD(T) on a cluster": -0.93, "HSE06-D3(BJ)": -1.1, "rev-vdW-DF2": -1.01, "RPBE": -0.56, "ωB97M-V on a cluster": -0.98}, "agreement": "The slab's 3 methods with dispersion agree on the sign, and span 0.09 eV, or 8% of r²SCAN+rVV10's value. RPBE, without dispersion, has the same sign as r²SCAN+rVV10.", "zero_point_term_to_add_eV": {"r²SCAN+rVV10": 0.14}}], "notes": ["In the adsorbed complex a proton is already shared or has passed to a base, and no other bond has changed. That is the lowest state found before the highest saddle.", "No rate is given, since the barrier or the vibrations that were calculated don't support one."], "states": {"about": "All of these are r²SCAN+rVV10's, unless a key names another method. An atom's number is its place in the cell, and a bonded neighbour is any atom within about 1.3 times the sum of the covalent radii, which at a saddle can be a mere contact. Energies count from the surface before the step, with any arriving gas far away. An imaginary wavenumber is from DFT's curvature along a direction that the optimiser's model gave, so its size is roughly a lower limit. Stiff vibrations are the harmonic ones above 1300 cm⁻¹, of the atoms around the reacting bonds alone. A slab's gap and edges are those of the whole thin slab at its k-points, surface states and underside included, so they aren't the material's own. Where a molecule has no bound empty level, its LUMO is a state of its box. The dipole is the whole cell's, and is positive where its positive end is on top. Bader's charges are from VASP's smooth valence density, in basins that critic2 found, and in tests lay up to 0.23 e from those of our DFT code (about 6% of Si's, and 10% of H's). ", "in_order": [{"state": "the surface before the step", "is": "a minimum", "lengths_Å": {"Si85–N99": 1.71}, "stiff_vibrations_per_cm": [3360], "bonded_neighbours_Å": {"Si85": "O157 1.65, N99 1.71, N94 1.72, N79 1.73", "N99": "H132 1.02, Si85 1.71, Si72 1.72"}, "bader_charges_e": {"Si85": 3.13, "N99": -2.01}, "gap_eV": {"r²SCAN+rVV10": 3.76, "HSE06-D3(BJ)": 4.23}, "band_edges_from_the_vacuum_eV": {"r²SCAN+rVV10": {"highest_filled": -4.3, "lowest_empty": -0.53}, "HSE06-D3(BJ)": {"highest_filled": -4.88, "lowest_empty": -0.65}}, "dipole_e_Å": 0.71, "angles_deg": {"Si85–N99–Si72": 127}}, {"state": "the arriving gas", "is": "a molecule of HCl", "lengths_Å": {"Cl162–H163": 1.28}, "stiff_vibrations_per_cm": [2979], "bonded_neighbours_Å": {"Cl162": "H163 1.28", "H163": "Cl162 1.28"}, "bader_charges_e": {"Cl162": -0.3, "H163": 0.3}, "homo_lumo_gap_eV": {"r²SCAN+rVV10": 7.79, "HSE06-D3(BJ)": 8.3}}, {"state": "the adsorbed complex", "is": "a minimum off the path, the lowest that was found before the step's heavy atoms react, which may lie at another site", "energy_eV": -1.09, "lengths_Å": {"Cl162–H163": 1.87, "H163–N149": 1.08, "H163–H155": 1.65}, "stiff_vibrations_per_cm": [2358, 3354], "bonded_neighbours_Å": {"N149": "H152 1.02, H155 1.03, H163 1.08, Si92 1.82", "H155": "N149 1.03", "Cl162": "none", "H163": "N149 1.08"}, "bader_charges_e": {"N149": -1.56, "H155": 0.52, "Cl162": -0.78, "H163": 0.53, "sum over the atoms from the gas": -0.24}, "gap_eV": {"r²SCAN+rVV10": 4.11, "HSE06-D3(BJ)": 4.65}, "dipole_e_Å": 0.06, "other_bonds_since_the_reactants": "N149–H163 formed"}, {"state": "the path's start", "is": "a minimum", "energy_eV": -0.38, "lengths_Å": {"Si85–Cl162": 3.9, "N99–H163": 2.84, "Cl162–H163": 1.37, "Si85–N99": 1.7}}, {"state": "the saddle", "is": "a saddle", "energy_eV": 1.21, "lengths_Å": {"Si85–Cl162": 3.98, "N99–H163": 1.41, "Cl162–H163": 2.65, "Si85–N99": 1.76}, "angles_deg": {"H163–Cl162–Si85": 24, "N99–Si85–Cl162": 56, "Cl162–H163–N99": 106, "Si85–N99–H163": 72}, "imaginary_wavenumber_per_cm": 1490, "stiff_vibrations_per_cm": [1821, 3292], "bonded_neighbours_Å": {"Si85": "N94 1.68, N79 1.69, N99 1.76, O157 1.69, H163 1.88", "N99": "H132 1.03, Si85 1.76, Si72 1.77", "Cl162": "none", "H163": "O157 1.23, Si85 1.88"}, "bader_charges_e": {"Si85": 3.1, "N99": -1.91, "Cl162": -0.81, "H163": 0.58, "sum over the atoms from the gas": -0.23}, "gap_eV": {"r²SCAN+rVV10": 4.28, "HSE06-D3(BJ)": 4.81}, "dipole_e_Å": -0.34, "other_bonds_since_the_reactants": "O157–H163 formed"}, {"state": "intermediate 1", "is": "a minimum", "energy_eV": -0.25, "lengths_Å": {"Si85–Cl162": 3.77, "N99–H163": 1.03, "Cl162–H163": 3.19, "Si85–N99": 1.83}}, {"state": "the path's end", "is": "no minimum, but the point to which the atoms were dragged", "energy_eV": 0.58, "lengths_Å": {"Si85–Cl162": 2.6, "N99–H163": 1.02, "Cl162–H163": 2.82, "Si85–N99": 1.86}}]}, "structures": {"about": "Positions in Å of the reacting groups and the atoms that hold them, with the vacuum along +z. The minima and saddles are r²SCAN+rVV10's. The slab is periodic in its plane, so two bonded atoms may be printed a cell apart.", "the path's start": "Si72 -1.17 2.40 11.56; N79 1.97 1.38 11.56; Si85 1.53 2.22 12.99; N94 2.20 3.79 13.18; N99 -0.16 2.41 12.94; H132 -0.50 3.10 13.62; O157 1.77 1.38 14.43; Cl162 0.21 2.30 16.66; H163 0.86 1.86 15.54", "the saddle": "Si72 -1.19 2.39 11.56; N79 1.98 1.39 11.52; Si85 1.60 2.30 12.89; N94 2.21 3.84 13.17; N99 -0.16 2.37 13.00; H132 -0.47 3.10 13.65; O157 1.51 1.29 14.25; Cl162 -0.41 2.71 16.30; H163 0.32 1.53 14.04"}, "notes_on_the_results": {"doubts": ["Another proposed path, which might be lower, came to nothing in DFT. It reacted in another way first."]}, "run_times": ["relaxations with the learned potential PET-MAD and D3(BJ) (161 atoms): 181 s on 8 vCPUs (AMD EPYC).", "search for the lowest product with the learned potential PET-MAD and D3(BJ), 2 runs (163 atoms): 518 to 835 s each on 16 vCPUs (AMD EPYC, Intel Xeon).", "search for the step's paths with the learned potential PET-MAD and D3(BJ) (163 atoms): 16,462 s on 16 vCPUs (Intel Xeon).", "starts for a second search with the learned potential PET-MAD and D3(BJ) (163 atoms): 622 s on 8 vCPUs (AMD EPYC).", "searches for saddles and their ends with a learned potential, and not DFT (163 atoms): 111 s on one shared H100.", "first guesses at the step's saddles with the learned potential PET-MAD and D3(BJ) (163 atoms): 493 s on 16 vCPUs (AMD EPYC).", "relaxations with a learned potential, and not DFT (163 atoms): 93 s on one shared H100.", "search for adsorbed complexes with the learned potential PET-MAD and D3(BJ) (163 atoms): 725 s on 16 vCPUs (AMD EPYC).", "single points of a molecule or a capped cluster in HSE06-D3(BJ), ωB97M-V, r²SCAN+rVV10, in a triple-zeta basis, in PySCF, 4 runs (2 to 27 atoms): 6 to 287 s each on 8 vCPUs (AMD EPYC).", "CCSD(T) of a molecule or a capped cluster in a triple-zeta basis, with MP2 in a quadruple-zeta one, in PySCF, 3 runs (25 to 27 atoms): 965 to 1,875 s each on 16 vCPUs (Intel Xeon).", "CCSD(T) of a molecule or a capped cluster in a triple-zeta basis, with MP2 in a quadruple-zeta one, in PySCF (2 atoms): 8 s on 8 vCPUs (AMD EPYC)."]}